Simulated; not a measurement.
{"formula": "C12H10N2S2", "space_group": "P2_1", "property": "relaxed structure and formation energy", "method": {"name": "r²SCAN+rVV10", "program": "dft", "known_error": "On molecular and organic crystals with hydrogen in our tests, none with a Hubbard U, it put 14 formation energies 0.1 eV per atom below their measured enthalpies, and made volumes 5% too small, on average. Its competing phases and elements may have used any of our builds. Put on one zero, their energies agreed within 0.13 meV per atom in nine of ten, but about one magnetic run in fifty ended in another state."}, "notes": ["The hull is built from a list of measured and predicted phases of these elements, in the same method. Most of those were relaxed by a learned potential and then loosely by DFT, which in a few left the potential's cell as it was.", "The formation energy leaves out zero-point energy, which matters with so much hydrogen.", "The cohesive energy is relative to free atoms, and not to free molecules.", "An organic compound can lie far above the hull and still keep, since its bonds change only over high barriers.", "The groups are judged by their atoms' distances, and leave out bonds to metals.", "A label such as C1 counts that element's sites, in the structure's order.", "The formation energy is relative to graphite, H₂ molecules, N₂ molecules and orthorhombic S₈.", "Our list of phases has no other structure of this formula, so none was compared.", "In a crystal of molecules, the gap in r²SCAN+rVV10 was typically 35 to 45% narrower than by G₀W₀ in our tests."], "structure": {"cell": {"a": 5.431, "b": 7.451, "c": 13.935, "beta": 97.55}, "sites": [["C", "2a", 0.0211, 0, 0.2273], ["C", "2a", 0.0527, 0.8991, 0.0452], ["C", "2a", 0.0927, 0.9795, 0.3311], ["C", "2a", 0.1242, 0.8527, 0.4964], ["C", "2a", 0.1741, 0.1082, 0.1662], ["C", "2a", 0.1984, 0.4056, 0.9184], ["C", "2a", 0.2095, 0.3973, 0.2656], ["C", "2a", 0.2876, 0.2761, 0.2011], ["C", "2a", 0.3069, 0.0302, 0.3893], ["C", "2a", 0.3247, 0.9579, 0.4837], ["C", "2a", 0.3561, 0.5542, 0.2754], ["C", "2a", 0.4545, 0.0504, 0.7807], ["H", "2a", 0.0322, 0.899, 0.9662], ["H", "2a", 0.0491, 0.375, 0.3026], ["H", "2a", 0.0887, 0.7807, 0.5605], ["H", "2a", 0.1517, 0.775, 0.0699], ["H", "2a", 0.3015, 0.5259, 0.9461], ["H", "2a", 0.3115, 0.2896, 0.9438], ["H", "2a", 0.3251, 0.6661, 0.3219], ["H", "2a", 0.3163, 0.1536, 0.786], ["H", "2a", 0.4491, 0.1125, 0.3641], ["H", "2a", 0.4789, 0.9816, 0.5397], ["N", "2a", 0.1624, 0.4066, 0.8134], ["N", "2a", 0.1993, 0.0546, 0.0803], ["S", "2a", 0.0861, 0.3403, 0.6059], ["S", "2a", 0.4586, 0.8583, 0.8474]], "relaxed_in": "r²SCAN+rVV10", "before_relaxation": {"source": "a measured one from the Crystallography Open Database", "space_group": "P2_1", "cell": {"a": 5.501, "b": 7.525, "c": 14.116, "beta": 97.9}, "sites": [["C", "2a", 0.0286, 0, 0.2264], ["C", "2a", 0.0602, 0.9028, 0.046], ["C", "2a", 0.098, 0.983, 0.3299], ["C", "2a", 0.122, 0.8673, 0.495], ["C", "2a", 0.1765, 0.1103, 0.1662], ["C", "2a", 0.1875, 0.4049, 0.9184], ["C", "2a", 0.2025, 0.3991, 0.2637], ["C", "2a", 0.2854, 0.279, 0.2013], ["C", "2a", 0.308, 0.0351, 0.3877], ["C", "2a", 0.3203, 0.9683, 0.4825], ["C", "2a", 0.3468, 0.5546, 0.2749], ["C", "2a", 0.4628, 0.0514, 0.7788], ["H", "2a", 0.0373, 0.9014, 0.9766], ["H", "2a", 0.0665, 0.3795, 0.2948], ["H", "2a", 0.1007, 0.8129, 0.5524], ["H", "2a", 0.1494, 0.7963, 0.0686], ["H", "2a", 0.2783, 0.5102, 0.9418], ["H", "2a", 0.2817, 0.3013, 0.9421], ["H", "2a", 0.3166, 0.6488, 0.3143], ["H", "2a", 0.3482, 0.142, 0.7794], ["H", "2a", 0.4286, 0.1061, 0.367], ["H", "2a", 0.4496, 0.9913, 0.5307], ["N", "2a", 0.1511, 0.4044, 0.8135], ["N", "2a", 0.2016, 0.0603, 0.0808], ["S", "2a", 0.0837, 0.3519, 0.6074], ["S", "2a", 0.4627, 0.8607, 0.8443]]}}, "values": {"formation_energy_eV_per_atom": 0.081, "energy_above_hull_meV_per_atom": 268, "cohesive_energy_eV_per_atom": 4.98, "band_gap_eV": 2.51, "gap_is_direct": false, "least_direct_gap_eV": 2.53, "density_g_per_cm3": 1.46, "volume_Å3_per_atom": 10.75, "magnetic_order": "none", "covalent_groups_of_non_metals_per_formula_unit": {"C12H10N2S2": 1}, "dimensions_of_bonding": 0, "is_polar": true, "nearest_neighbours_Å": {"C–H": 1.08, "C–N": 1.29, "C–C": 1.37, "C–S": 1.71}, "neighbours": {"C1 and C5": "1 N at 1.29 Å and 2 C at 1.45 to 1.50 Å", "C2 and C6": "2 H at 1.09 to 1.10 Å (107° apart), 1 N at 1.45 Å and 1 C at 1.52 Å (N–C–C 109 to 110°)", "C3 and C8": "2 C at 1.38 to 1.46 Å (129 to 131° apart) and 1 S at 1.73 to 1.74 Å", "C4 and C12": "1 H at 1.08 Å, 1 C at 1.37 Å and 1 S at 1.71 Å (C–C–S 112°)", "C7, C9, C10 and C11": "1 H at 1.08 Å and 2 C at 1.37 to 1.41 Å (C–C–C 112 to 113°)", "H1, H2, H3, H4, H5, H6, H7, H8, H9 and H10": "1 C at 1.08 to 1.10 Å", "N1 and N2": "2 C (1 at 1.29 and 1 at 1.45 Å) (116° apart)", "S1 and S2": "2 C at 1.71 to 1.74 Å (92° apart)"}, "lowest_mixture_of_other_formulas": [{"formula": "C", "share_of_atoms": 0.442}, {"formula": "(NH4)2S", "space_group": "Fm-3m", "share_of_atoms": 0.317, "formation_energy_eV_per_atom": -0.377, "structure_is_from": "OQMD"}, {"formula": "(NH4)2S5", "space_group": "P2_1/c", "share_of_atoms": 0.144, "formation_energy_eV_per_atom": -0.3, "structure_is_from": "the Materials Project"}, {"formula": "CH4", "space_group": "I-43m", "share_of_atoms": 0.096, "formation_energy_eV_per_atom": -0.258, "structure_is_from": "the Materials Project"}], "energy_above_that_mixture_meV_per_atom": 268}, "measured": ["Measured at 100 K: a = 5.501 Å, b = 7.525 Å, c = 14.116 Å and β = 97.90° (Hemamalini and Fun, Acta Crystallographica E, 2010; COD 2225863). The relaxed volume is 3.4% smaller. In the measured cell, the relaxed fractional coordinates put every atom but H within 0.09 Å of its measured place, and every H within 0.26 Å. A measured place of H is often rough, above all where it was found with X-rays, which hardly see H and put it too near the atom that it is bonded to."], "notes_on_the_results": {"notes": ["DFT reaches this structure both by itself and after a learned potential has taken the relaxation's first steps. No distortion of lower symmetry was looked for, except any that an order of spins or orbitals brings, so the crystal may be unstable against one.", "The strongest bonds, judged by their lengths, form separate C₁₂H₁₀N₂S₂ groups, and the shortest contact between those is H–N at 2.12 Å. Between atoms other than H it is C–N at 3.16 Å.", "No moments survive from a start with parallel spins.", "The band gap is indirect, from the zone-boundary point k = (0.5, 0, −0.5) to the zone-boundary point k = (0, 0.5, 0). The least direct gap lies at the zone-boundary point k = (0.5, 0, 0). Here k is in the reciprocal axes of the conventional cell."]}, "run_times": {"relaxation_and_ground_state": ["The learned potential PET-MAD, first guess at the structure, which DFT may not use (52 atoms): 29 s on 4 vCPUs (AMD EPYC).", "r²SCAN+rVV10 single point, 2 runs (52 atoms, 16 k-points, spin-polarised): 14 to 17 s each on 16 vCPUs (AMD EPYC).", "r²SCAN+rVV10 relaxation, 4 runs (52 atoms): from 16 s (12 k-points, 10 steps) to 34 s (16 k-points, 13 steps) on 16 vCPUs (AMD EPYC), summing to 88 s.", "r²SCAN+rVV10 single point with band energies, 3 runs (52 atoms, 24 k-points): from 14 s (bands at 10 k-points) to 25 s (bands at 46 k-points) on 16 vCPUs (AMD EPYC), summing to 58 s.", "Together these used 49 vCPU-minutes."]}}